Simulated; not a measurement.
{"material": "amorphous Zr₂Al₂O₇", "defect": "V in place of Zr", "method": "These results are calculated by density functional theory, in the hybrid HSE06 unless a key names another functional. The film is modelled by 6 periodic cells, with no surface, which were chosen from 8 for a low energy and a wide gap. First the learned potential PET-MAD-S 1.6 quenched them from the melt at about 60 K/ps, with springs to keep hot anions from pairing. r²SCAN then aged each by keeping whichever of over 100 local disturbances lowered it, and r²SCAN+rVV10 relaxed it to zero stress. Plain r²SCAN then relaxed its atoms once more. Each site is a random Zr atom of a cell. The film only relaxes about the defect, and isn't melted or annealed with it, so an impurity that was there during growth may be bonded otherwise. Our plane-wave PAW DFT code relaxed each charge at fixed volume and spin, first in r²SCAN (500 eV) from distorted starts and from the neighbouring charges' structures, and then in HSE06 (450 eV) from the best of those, at Γ. Spin–orbit coupling and zero-point motion are left out. Charged cells have Kumagai and Oba's correction, and vertical levels that of Gake et al., both in our own code, with the film's dielectric constants from perturbation theory in r²SCAN, at Γ in one to three of its cells.", "known_error": "In our tests, mostly on vacancies, H and main-group guests in oxides and nitrides, a site's thermodynamic level in HSE06 moved by 0.05 eV in VASP at the same structures (root mean square), by 0.2 in a cell four times as large, and by 0.2 with 60% more starts, which moved a mean of six sites by 0.1. Most hardly moved, and a few by 1 eV or more. Those starts moved HSE06's vertical levels by 0.4 eV, and formation energies in both HSE06 and r²SCAN by 0.2, apart from two sites in Si₃N₄. Where we compared them, HSE06's gaps of such cells lay from about 1.5 eV under measured ones (SiO₂ and AlN) to about 1 over (Nb₂O₅), so whether a level near an edge is in a real film's gap isn't settled.", "check_against_measurements": "In HSE06, eleven vertical levels in amorphous oxides were 0.9 eV from measured absorption, photoemission and detrapping energies (root mean square), which misses our bar of 0.6, though an absorption also has the attraction that these leave out. The error in a change was 1.2 eV, against 2.1 for predicting none. HSE06's thermodynamic levels in two silicate glasses failed against redox potentials in melts: under 80% of pairs were in order, and changes were worse than predicting none. A melt compensates each charge and these cells don't, and the errors follow the defect's charge, by about 1 eV for each unit.", "definitions": "A level is the Fermi level at which two relaxed charges are equal in energy, whatever barrier lies between them. A vertical level keeps the atoms of its first charge, and has no attraction between electron and hole. Each method's edges are its own highest filled and lowest empty levels of the same cell with nothing added. They can be tail states, and they and the film's own traps can lie on the miscoordinated atoms that a fast quench leaves. U is the level at which a charge gains an electron less that at which it loses one. It is given only at sites where every carrier is on or beside the defect, and the spin on the V changes in both steps with no bond between anions made or broken, so its mean needn't be the difference of the mean levels. A carrier counts as spread if under about half of it lies in a sphere of 15 atoms' volume. So small a cell can't hold a shallow, hydrogen-like state. A state with no unpaired electron is spin-restricted. Each method has its own state of each charge, which is the lowest that it found, except that one with a spread carrier has to be 0.7 eV lower to count, and one with a carrier trapped elsewhere 0.5 eV. Charges that weren't tried can be lower, as the film itself can trap further carriers. A bond is any contact within 0.45 Å of the covalent radii's sum that no third atom bridges at over 80°. Formation energies have the Fermi level at the method's own valence edge, and exchange atoms with bcc V and ω-Zr. They leave out what the glass itself gained, where undoing the defect shows a gain. If the V held all the change, its formal valence would be the charge plus 4. An atom's spin or share is that in its Voronoi cell.", "charges_tried": ["+1", "0", "−1", "−2"], "site": "4 of 6", "place_angstrom": [1.53, 4.06, 2.33], "bonds_of_the_Zr_that_was_there_in_r2scan": "O at 1.96, O at 2.11, O at 2.12, O at 2.12, O at 2.12, O at 2.23 Å", "the_host_cells_atoms_by_number_of_bonds_in_r2scan": {"Al": {"4": 10, "5": 8, "6": 2}, "O": {"2": 2, "3": 54, "4": 13, "5": 1}, "Zr": {"5": 1, "6": 8, "7": 10, "8": 1}}, "structure_before_relaxing_made_from_the_r2scan_host": {"lattice_angstrom": [[10.825, 0.363, -0.146], [0.36, 10.8, 0.11], [-0.147, 0.114, 10.931]], "positions_angstrom": {"Al1": [8.62, 1.6, 8.9], "Al2": [7.58, 10.21, 0.3], "Al3": [9.9, 3.07, 6.56], "Al4": [7.28, 7.01, 9.49], "Al5": [2.55, 7.29, 1.94], "Al6": [4.23, 2.61, 1.33], "Al7": [7.4, 5.77, 1.21], "Al8": [0.47, 0.32, 7.69], "Al9": [0.63, 0.97, 4.49], "Al10": [3.41, 1.1, 4.15], "Al11": [5.43, 6.5, 3.53], "Al12": [4.3, 4.5, 7.26], "Al13": [2.96, 9.18, 3.81], "Al14": [6.0, 3.12, 3.83], "Al15": [-0.04, 1.85, 0.77], "Al16": [7.26, 8.46, 2.86], "Al17": [5.66, 9.37, 5.38], "Al18": [8.4, 4.58, 8.65], "Al19": [2.14, 2.72, 6.81], "Al20": [8.94, 8.15, 7.1], "O21": [10.21, 2.54, 4.97], "O22": [6.53, 9.32, 1.5], "O23": [3.67, 8.76, 9.24], "O24": [0.43, 10.71, 1.55], "O25": [4.21, 10.71, 0.08], "O26": [4.81, 0.51, 8.17], "O27": [4.79, 2.16, 4.75], "O28": [2.15, 1.82, 5.27], "O29": [8.53, 4.0, 7.0], "O30": [3.69, 6.69, 3.3], "O31": [4.61, 6.11, 6.29], "O32": [0.76, 6.1, 5.64], "O33": [2.18, 10.78, 3.63], "O34": [6.29, 4.76, 0.22], "O35": [-0.23, 4.74, 3.29], "O36": [3.4, 4.2, 1.33], "O37": [8.05, 9.9, 3.7], "O38": [4.32, 10.17, 4.61], "O39": [8.63, 4.89, 4.64], "O40": [10.26, 11.22, 3.91], "O41": [4.17, 5.38, 8.77], "O42": [3.5, 7.03, 0.4], "O43": [6.34, 9.62, 10.0], "O44": [1.32, 6.0, 1.52], "O45": [7.97, 8.26, 8.53], "O46": [9.11, 2.29, 1.45], "O47": [7.23, 1.41, 7.67], "O48": [8.36, 7.0, 5.92], "O49": [5.66, 8.69, 7.03], "O50": [9.15, 9.68, 1.04], "O51": [2.59, 8.17, 5.22], "O52": [3.8, 2.76, 7.63], "O53": [1.46, 5.86, 9.66], "O54": [1.82, 1.6, 0.18], "O55": [6.36, 6.85, 2.08], "O56": [3.65, 8.99, 2.11], "O57": [10.57, 7.65, 7.48], "O58": [10.7, 8.15, 10.39], "O59": [1.82, 1.35, 8.07], "O60": [0.53, 3.49, 7.22], "O61": [8.59, 10.71, 9.57], "O62": [8.31, 6.47, 10.85], "O63": [1.35, 8.34, 2.83], "O64": [5.57, 7.18, 9.95], "O65": [4.28, 2.88, 10.47], "O66": [8.04, 4.44, 2.07], "O67": [5.87, 3.84, 6.74], "O68": [10.41, 8.63, 4.76], "O69": [6.79, 1.08, 0.3], "O70": [8.05, 3.19, 9.64], "O71": [8.78, 9.86, 6.69], "O72": [3.44, 1.49, 2.39], "O73": [2.33, 7.25, 7.62], "O74": [7.53, 2.31, 4.31], "O75": [1.0, 10.54, 6.13], "O76": [5.95, 4.93, 4.22], "O77": [0.12, 3.72, 0.63], "O78": [2.59, 4.58, 6.71], "O79": [10.08, 1.5, 10.01], "O80": [9.78, 1.59, 7.48], "O81": [2.48, 4.45, 4.0], "O82": [8.9, 7.62, 2.83], "O83": [6.11, 8.03, 4.27], "O84": [0.55, 2.24, 2.78], "O85": [1.88, 9.37, 0.04], "O86": [9.94, 5.39, 8.88], "O87": [7.17, 5.76, 8.25], "O88": [0.75, 9.53, 8.53], "O89": [5.77, 2.88, 2.13], "O90": [6.55, 10.82, 5.9], "Zr91": [4.49, 7.41, 8.03], "Zr92": [0.79, 5.48, 7.75], "Zr93": [1.76, 7.99, 9.61], "Zr94": [8.18, 0.37, 4.97], "Zr95": [7.35, 2.85, 0.66], "Zr96": [2.52, 10.81, 1.46], "Zr97": [4.41, 5.19, -0.19], "Zr98": [9.41, 3.4, 3.21], "Zr99": [10.46, 10.26, 10.58], "Zr100": [5.48, 1.82, 6.74], "Zr101": [9.79, 6.57, 4.32], "Zr102": [7.21, 5.27, 6.0], "Zr103": [2.76, 5.99, 5.14], "Zr104": [10.26, 9.55, 2.82], "Zr105": [10.56, 6.12, 10.76], "Zr106": [4.77, 8.91, 11.19], "Zr107": [3.39, 1.39, 9.45], "Zr108": [0.95, 8.51, 6.37], "Zr109": [7.04, 10.16, 8.16], "V110": [1.53, 4.06, 2.33]}}, "gap_in_hse06_ev": 5.17, "gap_in_r2scan_ev": 4.0, "levels": [{"charges": "+1/0", "above_valence_edge_in_hse06_ev": 2.2, "below_conduction_edge_in_hse06_ev": 2.97, "above_valence_edge_in_r2scan_ev": 1.92}, {"charges": "0/−1", "above_valence_edge_in_hse06_ev": 3.26, "below_conduction_edge_in_hse06_ev": 1.91, "above_valence_edge_in_r2scan_ev": 2.8}, {"charges": "−1/−2", "above_valence_edge_in_hse06_ev": 4.75, "below_conduction_edge_in_hse06_ev": 0.42, "above_valence_edge_in_r2scan_ev": 3.91}], "vertical_levels": [{"from_charge": "+1", "to_charge": "0", "above_valence_edge_in_hse06_ev": 3.47, "below_conduction_edge_in_hse06_ev": 1.7}, {"from_charge": "0", "to_charge": "+1", "above_valence_edge_in_hse06_ev": 1.04, "below_conduction_edge_in_hse06_ev": 4.13}, {"from_charge": "0", "to_charge": "−1", "above_valence_edge_in_hse06_ev": 4.54, "below_conduction_edge_in_hse06_ev": 0.64}, {"from_charge": "−1", "to_charge": "0", "above_valence_edge_in_hse06_ev": 2.04, "below_conduction_edge_in_hse06_ev": 3.13}, {"from_charge": "−2", "to_charge": "−1", "above_valence_edge_in_hse06_ev": 3.6, "below_conduction_edge_in_hse06_ev": 1.57}], "u_by_charge_in_hse06_ev": {"0": 1.06, "−1": 1.49}, "states_in_hse06": [{"charge": "+1", "unpaired_electrons": 0, "lowest_of_the_charges_tried_at_fermi_levels": "below 2.20 eV", "formation_energy_in_r2scan_ev": 1.35, "correction_included_in_hse06_ev": 0.02, "bonds_of_the_added_V": "O at 1.65, O at 1.77, O at 1.86, O at 1.90, O at 1.99, O at 2.34 Å", "unpaired_electrons_tried_in_either_method": [0], "starts": {"HSE06": 1, "r²SCAN": 7}, "largest_force_ev_per_angstrom": 0.047, "relaxed_positions_of_atoms_that_moved_over_0.15_angstrom": {"Al9": [0.66, 0.82, 4.72], "Al15": [0.08, 1.96, 0.57], "O21": [10.38, 2.63, 4.82], "O35": [-0.24, 4.88, 3.05], "O36": [3.14, 4.12, 1.36], "O39": [8.79, 4.86, 4.62], "O46": [9.25, 2.39, 1.36], "O72": [3.5, 1.34, 2.39], "O77": [0.18, 3.79, 0.42], "O78": [2.61, 4.54, 6.57], "O79": [10.19, 1.48, 9.86], "O81": [2.21, 4.54, 3.76], "O84": [0.81, 2.66, 2.48], "Zr98": [9.56, 3.51, 3.09], "V110": [1.5, 4.28, 2.3]}}, {"charge": "0", "unpaired_electrons": 1, "carriers": "on or beside the defect", "lowest_of_the_charges_tried_at_fermi_levels": "above 2.20 eV and below 3.26 eV", "formation_energy_in_r2scan_ev": 3.28, "bonds_of_the_added_V": "O at 1.69, O at 1.94, O at 1.95, O at 1.99, O at 2.06, O at 2.19 Å", "atoms_with_most_spin": [{"atom": "V110", "spin": 0.98}], "unpaired_electrons_tried_in_either_method": [1], "starts": {"HSE06": 1, "r²SCAN": 7}, "largest_force_ev_per_angstrom": 0.02, "relaxed_positions_of_atoms_that_moved_over_0.15_angstrom": {"Al9": [0.65, 0.87, 4.65], "Al15": [0.06, 1.98, 0.73], "O35": [-0.26, 4.84, 3.12], "O36": [3.22, 4.17, 1.3], "O77": [0.21, 3.82, 0.54], "O81": [2.27, 4.52, 3.75], "O84": [0.63, 2.48, 2.54], "Zr98": [9.53, 3.45, 3.12], "V110": [1.42, 4.29, 2.3]}}, {"charge": "−1", "unpaired_electrons": 2, "carriers": "on or beside the defect", "lowest_of_the_charges_tried_at_fermi_levels": "above 3.26 eV and below 4.75 eV", "formation_energy_in_r2scan_ev": 6.07, "correction_included_in_hse06_ev": 0.2, "bonds_of_the_added_V": "O at 1.88, O at 2.00, O at 2.02, O at 2.04, O at 2.09, O at 2.20 Å", "atoms_with_most_spin": [{"atom": "V110", "spin": 1.83}], "unpaired_electrons_tried_in_either_method": [0, 2], "starts": {"HSE06": 1, "r²SCAN": 10}, "largest_force_ev_per_angstrom": 0.012, "relaxed_positions_of_atoms_that_moved_over_0.15_angstrom": {"Al9": [0.64, 0.87, 4.63], "O35": [-0.23, 4.86, 3.18], "O74": [7.44, 2.26, 4.44], "O77": [0.17, 3.79, 0.51], "O81": [2.39, 4.52, 3.85], "O84": [0.62, 2.43, 2.55], "Zr98": [9.58, 3.49, 3.11], "V110": [1.46, 4.23, 2.24]}}, {"charge": "−2", "unpaired_electrons": 3, "carriers": "on or beside the defect", "lowest_of_the_charges_tried_at_fermi_levels": "above 4.75 eV", "formation_energy_in_r2scan_ev": 9.98, "correction_included_in_hse06_ev": 0.61, "bonds_of_the_added_V": "O at 2.02, O at 2.07, O at 2.12, O at 2.17, O at 2.18, O at 2.28 Å", "atoms_with_most_spin": [{"atom": "V110", "spin": 2.6}], "other_minima": [{"uncorrected_energy_over_this_in_hse06_ev": 0.04, "unpaired_electrons": 1, "carriers": "some trapped elsewhere in the film"}], "unpaired_electrons_tried_in_either_method": [1, 3], "starts": {"HSE06": 2, "r²SCAN": 12}, "largest_force_ev_per_angstrom": 0.032, "relaxed_positions_of_atoms_that_moved_over_0.15_angstrom": {"O35": [-0.25, 4.88, 3.21], "O44": [1.33, 6.17, 1.41], "O74": [7.4, 2.26, 4.45], "Zr98": [9.55, 3.53, 3.14], "V110": [1.46, 4.23, 2.24]}}]}